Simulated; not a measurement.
{"formula": "GaSb", "space_group": "F-43m", "property": "a dopant's or impurity's charge states, levels and formation energy", "of": {"defect": "W on Ga's site"}, "series": ["Guests on Ga's site in GaSb (F-43m)", "W on Ga's site in different crystals"], "results": {"r²SCAN+rVV10": {"method": {"name": "r²SCAN+rVV10 supercell at one k-point, searched from several starting structures in PBEsol, corrected for its size, and set against HSE06's band edges, with the energies of the states that are stable or nearly so from a larger supercell of 128 atoms at four k-points", "program": "VASP 6.6.1 for the supercells and the alignment of the band edges, and our DFT code for the host's permittivities, gap in HSE06 and competing phases, with our own scripts for the search, the relaxations and the size correction", "known_error": "As it's run here, against 33 measured levels of 4d and 5d metals on a site (21 in Si or Ge), this method was 0.18 eV off on average, or 14% of the gap (35% at worst), and mostly too high, where guessing mid-gap is 26% off. Any that it didn't find in the gap (5) count as at its edge. That passed our mark. The tests of the method as it's run here weren't blind: the calculation, and our rules for which values count, were refined after results on those cases had been seen, though nothing was fitted to them. Formation energies were checked only for 8 interstitial 3d metals in Si, and were 0.43 eV (16%) from measured ones on average, and mostly too low.", "formation_energies": "They are VASP's, all lowered by 0.03 eV, which is our DFT code's difference from it on single points at a charge of +1, each with its own elements. That is because VASP's PAW files here are lighter."}, "values": {"host_band_gap_in_HSE06_eV": 0.88, "stable_charges": [1, 0, -1], "further_charges_may_be_stable": true, "transition_levels": [{"charges": "+1/0", "above_valence_band_eV": 0.52, "below_conduction_band_eV": 0.35}, {"charges": "0/-1", "above_valence_band_eV": 0.66, "below_conduction_band_eV": 0.22}], "formation_energy_with_fermi_level_at_valence_band_top_eV": {"+1": 3.13, "0": 3.65, "-1": 4.31, "-2": 5.55, "-3": 6.98}, "formation_energy_with_fermi_level_in_mid_gap_eV": 3.57, "growth_for_these_energies": {"favours_the_defect": "most", "chemical_potentials_from_elements_at_0_K_eV": {"W": 0.0, "Ga": -0.42}, "in_equilibrium_with": ["elemental Sb", "elemental W"]}, "unpaired_electrons": {"+1": 2, "0": null, "-1": null}, "capture_of_a_carrier": {"check_of_the_relaxation_energy": {"method": "r²SCAN+rVV10 in VASP, on its own structures, corrected for each cell's size", "in_the_first_supercell_at_one_k_point_eV": 0.14, "in_128_atoms_with_four_k_points_eV": 0.06, "note": "If the defect's level is nearly degenerate, those four can hide a real Jahn–Teller distortion, and that cell's value may itself be too low."}, "doubt": "In r²SCAN+rVV10 a larger supercell with four k-points makes the relaxation energy 57% lower. If the defect's level is nearly degenerate, those four can hide a real Jahn–Teller distortion, and that cell's value may itself be too low. Neither cell's value is known to be right. This capture's own is the first cell's, so it and the distance, Huang–Rhys factor, barrier and emission that go with it can't be trusted. The zero-phonon line doesn't depend on it.", "charge_before": 0, "captures": "hole", "zero_phonon_line_eV": 0.52, "relaxation_energy_eV": 0.14, "mean_phonon_energy_meV": 16, "huang_rhys_factor": null, "classical_barrier_to_nonradiative_capture_eV": null, "emission_peak_if_radiative_eV": null, "emission_width_at_300_K_eV": null}}, "bader_charges": {"method": "Bader's partition of r²SCAN+rVV10's density in our DFT code, on VASP's structures and spins, in units of e. They are usually much smaller than formal charges.", "by_the_cell's_charge": {"+1": {"guest": 0.56, "atom_that_it_replaces": 0.37, "nearest_neighbours": [{"element": "Sb", "count": 4, "mean_charge": -0.39, "in_the_perfect_crystal": -0.37}]}, "0": {"guest": 0.48, "atom_that_it_replaces": 0.37, "nearest_neighbours": [{"element": "Sb", "count": 4, "mean_charge": -0.4, "in_the_perfect_crystal": -0.37}]}, "−1": {"guest": 0.39, "atom_that_it_replaces": 0.37, "nearest_neighbours": [{"element": "Sb", "count": 4, "mean_charge": -0.38, "in_the_perfect_crystal": -0.37}]}}}, "second_code": {"method": "Our DFT code repeated the stable states in r²SCAN+rVV10 as single points on VASP's structures and spins, with its own PAW files and its own energies of the elements. It then searched each for a lower electronic state, with the spin free and the atoms held. The structures, the band edges, any change in a larger supercell and any hydrogen-like estimate are taken from the first calculation, so those aren't checked.", "levels_above_valence_band": {"(+1/0)": {"VASP_eV": 0.52, "dft_eV": 0.53, "difference_as_percent_of_the_gap": 1.1}, "(0/−1)": {"VASP_eV": 0.66, "dft_eV": 0.7, "difference_as_percent_of_the_gap": 4.2}}, "formation_energy_from_the_elements_in_mid_gap": {"VASP_eV": 4.02, "dft_eV": 3.98, "difference_as_percent": -0.8}, "search_by_charge": {"+1": "It found no state more than 0.05 eV lower.", "0": "It found no state more than 0.05 eV lower.", "−1": "It found no state more than 0.05 eV lower."}}}, "HSE06": {"method": {"name": "HSE06 supercell at one k-point, with the atoms relaxed from where r²SCAN+rVV10 left them after a search in PBEsol, and corrected for its size, with r²SCAN+rVV10's changes of energy in a larger supercell of 128 atoms at four k-points", "program": "Our DFT code, after the semilocal runs in VASP 6.6.1, with our own scripts for the search, the relaxations and the size correction", "known_error": "As it's run here, against 33 measured levels of 4d and 5d metals on a site (21 in Si or Ge), this method was 0.12 eV off on average, or 10% of the gap (32% at worst), and mostly too high, where guessing mid-gap is 26% off. Any that it didn't find in the gap (6) count as at its edge. That passed our mark. The tests of the method as it's run here weren't blind: the calculation, and our rules for which values count, were refined after results on those cases had been seen, though nothing was fitted to them."}, "values": {"host_band_gap_eV": 0.88, "stable_charges": [1, 0, -1], "transition_levels": [{"charges": "+1/0", "above_valence_band_eV": 0.42, "below_conduction_band_eV": 0.46}, {"charges": "0/-1", "above_valence_band_eV": 0.75, "below_conduction_band_eV": 0.13}], "capture_of_a_carrier": {"check_of_the_relaxation_energy": {"method": "r²SCAN+rVV10 in VASP, on its own structures, corrected for each cell's size", "in_the_first_supercell_at_one_k_point_eV": 0.15, "in_128_atoms_with_four_k_points_eV": 0.04, "note": "If the defect's level is nearly degenerate, those four can hide a real Jahn–Teller distortion, and that cell's value may itself be too low."}, "doubt": "In r²SCAN+rVV10 a larger supercell with four k-points makes the relaxation energy 73% lower. If the defect's level is nearly degenerate, those four can hide a real Jahn–Teller distortion, and that cell's value may itself be too low. Neither cell's value is known to be right. This capture's own is the first cell's, so it and the distance, Huang–Rhys factor, barrier and emission that go with it can't be trusted. The zero-phonon line doesn't depend on it.", "charge_before": 1, "captures": "electron", "zero_phonon_line_eV": 0.46, "relaxation_energy_eV": 0.13, "mean_phonon_energy_meV": 15, "huang_rhys_factor": null, "classical_barrier_to_nonradiative_capture_eV": null, "emission_peak_if_radiative_eV": null, "emission_width_at_300_K_eV": null}}}, "DD-RSH-CAM": {"method": {"name": "DD-RSH-CAM supercell at one k-point, with the atoms relaxed from where r²SCAN+rVV10 left them after a search in PBEsol, and corrected for its size, with r²SCAN+rVV10's changes of energy in a larger supercell of 128 atoms at four k-points", "program": "Our DFT code, after the semilocal runs in VASP 6.6.1, with our own scripts for the search, the relaxations and the size correction", "known_error": "As it's run here, against 31 measured levels of 4d and 5d metals on a site (21 in Si or Ge), this method was 0.17 eV off on average, or 13% of the gap (32% at worst), and mostly too high, where guessing mid-gap is 25% off. Any that it didn't find in the gap (6) count as at its edge. That passed our mark. It gave no value for 2 more. The tests of the method as it's run here weren't blind: the calculation, and our rules for which values count, were refined after results on those cases had been seen, though nothing was fitted to them."}, "values": {"host_band_gap_eV": 1.01, "stable_charges": [1, 0, -1], "transition_levels": [{"charges": "+1/0", "above_valence_band_eV": 0.43, "below_conduction_band_eV": 0.59}, {"charges": "0/-1", "above_valence_band_eV": 0.77, "below_conduction_band_eV": 0.24}], "capture_of_a_carrier": {"check_of_the_relaxation_energy": {"method": "r²SCAN+rVV10 in VASP, on its own structures, corrected for each cell's size", "in_the_first_supercell_at_one_k_point_eV": 0.15, "in_128_atoms_with_four_k_points_eV": 0.04, "note": "If the defect's level is nearly degenerate, those four can hide a real Jahn–Teller distortion, and that cell's value may itself be too low."}, "doubt": "In r²SCAN+rVV10 a larger supercell with four k-points makes the relaxation energy 73% lower. If the defect's level is nearly degenerate, those four can hide a real Jahn–Teller distortion, and that cell's value may itself be too low. Neither cell's value is known to be right. This capture's own is the first cell's, so it and the distance, Huang–Rhys factor, barrier and emission that go with it can't be trusted. The zero-phonon line doesn't depend on it.", "charge_before": 1, "captures": "electron", "zero_phonon_line_eV": 0.59, "relaxation_energy_eV": 0.14, "mean_phonon_energy_meV": 15, "huang_rhys_factor": null, "classical_barrier_to_nonradiative_capture_eV": null, "emission_peak_if_radiative_eV": null, "emission_width_at_300_K_eV": null}}}}, "formation_energy_from_the_elements_in_mid_gap": {"about": "The guest comes from its element at 0 K, and any atom that it replaces returns to its own, so no compound limits their chemical potentials. The Fermi level is in the middle of HSE06's gap, and each method has its own lowest charge there. The elements have r²SCAN's structures and magnetic orders in each method, but for weak moments and moves worth under 0.05 eV, and any change that r²SCAN found in a larger supercell is added in each. Unless it's noted otherwise, the r²SCAN and rev-vdW-DF2 values are VASP's, shifted by our DFT code's difference from it on single points in r²SCAN. The HSE06 value comes from the same code and supercells as its levels, with no dispersion forces. The rev-vdW-DF2 value comes from single points in VASP on r²SCAN's structures and spins, at each charge within 0.5 eV of the lowest in r²SCAN. HSE06's and rev-vdW-DF2's formation energies haven't been checked against measurements. The charge in mid-gap is +1 in r²SCAN+rVV10, 0 in HSE06, +1 in rev-vdW-DF2. HSE06's value rests on elemental W, and a hybrid is poorly suited to a metal with partly filled d bands.", "r²SCAN+rVV10": {"program": "VASP, shifted towards our DFT code", "charge": 1, "energy_eV": 3.98}, "HSE06": {"program": "our DFT code", "charge": 0, "energy_eV": 4.16, "by_charge_with_fermi_level_at_valence_band_top_eV": {"+1": 3.73, "0": 4.16, "−1": 4.9}}, "rev-vdW-DF2": {"program": "VASP, shifted towards our DFT code", "charge": 1, "energy_eV": 4.08}, "agreement": {"on_the_sign": "they agree", "spread_eV": 0.18, "spread_as_percent_of_the_mean_size": 4}}, "explaining_quantities": {"about": "These are for the first supercell, and the charges that came out stable, except those whose energy is only an estimate. Each functional relaxes from the last one's structure, and stops once it's predicted to gain under 8 meV more (16 in r²SCAN, after its first step), so distances may be a few hundredths of an Å off its own minimum, or still the last one's. One k-point can split bonds that should be equal, by as much as 6% for a soft centre in a narrow gap, and so a splitting of that size doesn't show a real distortion. A guest's move off its site may be false too. Orbitals are Kohn–Sham ones at the supercell's one k-point, which misses the band edges, and count from that functional's own valence-band top with no correction for the cell's charge, so they aren't transition levels. The nearest atoms needn't all be bonded.", "host_band_edges_on_r²SCAN+rVV10's_structure_with_the_mean_potentials_aligned": {"r²SCAN+rVV10": {"valence_band_top_eV": 0.0, "conduction_band_bottom_eV": 0.5}, "HSE06": {"valence_band_top_eV": -0.2, "conduction_band_bottom_eV": 0.67}}, "host_static_permittivity_in_r²SCAN_principal_values": [16.3, 16.3, 16.3], "r²SCAN+rVV10": {"moments_and_shares": "within VASP's atomic spheres", "nearest_atoms_of_the_replaced_atom_Å": {"Sb": [2.64, 2.64, 2.64, 2.64]}, "by_charge": {"+1": {"nearest_atoms_Å": {"Sb": [2.67, 2.67, 2.67, 2.67]}, "largest_move_of_a_host_atom_Å": 0.09, "the_cell's_moment_μB": 2, "moment_on_the_guest_μB": 1.72, "highest_filled_orbital": {"eV": -0.3, "percent_on_the_guest": 6}, "lowest_empty_orbital": {"eV": 0.39, "percent_on_the_guest": 51}}, "0": {"is_settled": false, "nearest_atoms_Å": {"Sb": [2.66, 2.66, 2.67, 2.67]}, "guest_off_its_site_Å": 0.05, "largest_move_of_a_host_atom_Å": 0.09, "the_cell's_moment_μB": 3, "moment_on_the_guest_μB": 2.16, "highest_filled_orbital": {"eV": 0.12, "percent_on_the_guest": 52}, "lowest_empty_orbital": {"eV": 0.79, "percent_on_the_guest": 51}}, "-1": {"is_settled": false, "nearest_atoms_Å": {"Sb": [2.59, 2.6, 2.63, 2.63]}, "guest_off_its_site_Å": 0.01, "largest_move_of_a_host_atom_Å": 0.06, "the_cell's_moment_μB": 0, "highest_filled_orbital": {"eV": 0.29, "percent_on_the_guest": 69}, "lowest_empty_orbital": {"eV": 0.86, "percent_on_the_guest": 40}}}}, "HSE06": {"moments_and_shares": "Hirshfeld's and Voronoi's, in our DFT code", "nearest_atoms_of_the_replaced_atom_Å": {"Sb": [2.64, 2.64, 2.64, 2.64]}, "by_charge": {"+1": {"nearest_atoms_Å": {"Sb": [2.66, 2.66, 2.66, 2.66]}, "largest_move_of_a_host_atom_Å": 0.07, "the_cell's_moment_μB": 2, "moment_on_the_guest_μB": 1.75, "highest_filled_orbital": {"eV": -0.36, "percent_on_the_guest": 4}, "lowest_empty_orbital": {"eV": 0.68, "percent_on_the_guest": 37}}, "0": {"nearest_atoms_Å": {"Sb": [2.65, 2.66, 2.66, 2.66]}, "guest_off_its_site_Å": 0.07, "largest_move_of_a_host_atom_Å": 0.1, "the_cell's_moment_μB": 3, "moment_on_the_guest_μB": 2.27, "highest_filled_orbital": {"eV": 0.0, "percent_on_the_guest": 36}, "lowest_empty_orbital": {"eV": 1.11, "percent_on_the_guest": 37}}, "-1": {"nearest_atoms_Å": {"Sb": [2.59, 2.6, 2.6, 2.61]}, "guest_off_its_site_Å": 0.02, "largest_move_of_a_host_atom_Å": 0.06, "the_cell's_moment_μB": 0, "highest_filled_orbital": {"eV": 0.18, "percent_on_the_guest": 50}, "lowest_empty_orbital": {"eV": 1.25, "percent_on_the_guest": 28}}}}, "DD-RSH-CAM": {"moments_and_shares": "Hirshfeld's and Voronoi's, in our DFT code", "nearest_atoms_of_the_replaced_atom_Å": {"Sb": [2.64, 2.64, 2.64, 2.64]}, "by_charge": {"+1": {"nearest_atoms_Å": {"Sb": [2.65, 2.65, 2.65, 2.65]}, "largest_move_of_a_host_atom_Å": 0.08, "the_cell's_moment_μB": 2, "moment_on_the_guest_μB": 1.8, "highest_filled_orbital": {"eV": -0.33, "percent_on_the_guest": 4}, "lowest_empty_orbital": {"eV": 0.66, "percent_on_the_guest": 36}}, "0": {"nearest_atoms_Å": {"Sb": [2.65, 2.65, 2.65, 2.65]}, "guest_off_its_site_Å": 0.07, "largest_move_of_a_host_atom_Å": 0.1, "the_cell's_moment_μB": 3, "moment_on_the_guest_μB": 2.31, "highest_filled_orbital": {"eV": 0.01, "percent_on_the_guest": 34}, "lowest_empty_orbital": {"eV": 1.08, "percent_on_the_guest": 36}}, "-1": {"nearest_atoms_Å": {"Sb": [2.58, 2.59, 2.59, 2.6]}, "guest_off_its_site_Å": 0.01, "largest_move_of_a_host_atom_Å": 0.07, "the_cell's_moment_μB": 0, "highest_filled_orbital": {"eV": 0.16, "percent_on_the_guest": 49}, "lowest_empty_orbital": {"eV": 1.21, "percent_on_the_guest": 29}}}}}, "structure": {"host": {"relaxed_in": "r²SCAN+rVV10", "relaxed_by": "our DFT code", "cell": {"a": 6.105}, "sites": [["Ga", "4a", 0, 0, 0], ["Sb", "4c", 0.25, 0.25, 0.25]], "starting_structure": "a calculated one from the Materials Project"}, "defect_in_r²SCAN+rVV10": {"supercell_vectors_Å": [[9.157, 0.0, -9.157], [0.0, 9.157, -9.157], [9.157, 9.157, 0.0]], "the_16_nearest_atoms_from_the_guest_by_charge_Å": {"+1": [["Sb", -1.57, -1.46, 1.59], ["Sb", 1.59, -1.46, -1.57], ["Sb", 1.5, 1.62, 1.49], ["Sb", -1.49, 1.64, -1.49], ["Ga", -0.02, -2.97, -3.08], ["Ga", -3.08, -2.97, -0.02], ["Ga", 0.04, -2.96, 3.09], ["Ga", 3.1, -2.96, 0.05], ["Ga", -3.06, 0.12, -3.06], ["Ga", 3.08, 0.12, 3.07], ["Ga", -3.07, 0.17, 3.09], ["Ga", 3.09, 0.17, -3.07], ["Ga", 0.04, 3.18, -3.05], ["Ga", -0.02, 3.18, 3.06], ["Ga", -3.06, 3.18, 0.05], ["Ga", 3.07, 3.18, -0.03]], "0, not settled": [["Sb", -1.59, 1.43, -1.59], ["Sb", 1.5, -1.57, -1.54], ["Sb", 1.57, 1.46, 1.58], ["Sb", -1.54, -1.57, 1.51], ["Ga", 3.05, 3.0, 0.0], ["Ga", -3.07, 3.0, -0.01], ["Ga", -0.02, 3.0, -3.07], ["Ga", 0.0, 3.01, 3.06], ["Ga", 3.05, -0.02, -3.07], ["Ga", -3.07, -0.02, 3.05], ["Ga", 3.05, -3.09, 0.0], ["Ga", -0.01, -3.09, 3.05], ["Ga", -3.08, -3.1, -0.02], ["Ga", -0.02, -3.1, -3.08], ["Ga", 3.09, -0.06, 3.1], ["Ga", -3.12, -0.06, -3.12]], "-1, not settled": [["Sb", 1.48, -1.52, -1.49], ["Sb", -1.5, -1.52, 1.48], ["Sb", 1.51, 1.53, 1.51], ["Sb", -1.51, 1.52, -1.51], ["Ga", 3.03, -0.02, -3.03], ["Ga", -3.03, -0.02, 3.03], ["Ga", 3.04, -3.05, -0.01], ["Ga", -0.01, -3.05, 3.04], ["Ga", 0.0, -3.06, -3.05], ["Ga", -3.05, -3.06, 0.0], ["Ga", 3.06, 0.02, 3.06], ["Ga", -3.06, 0.02, -3.06], ["Ga", 3.06, 3.06, 0.01], ["Ga", -0.01, 3.06, -3.06], ["Ga", 0.01, 3.06, 3.06], ["Ga", -3.06, 3.06, -0.01]]}}}, "notes": {"on all the methods": ["Charges from +3 to −3 were calculated, in a supercell of 54 atoms whose images lie 12.9 Å apart. There, at one mean-value k-point, away from Γ, VASP relaxed 47 defect structures with PBEsol, and then, with r²SCAN+rVV10, the best at each charge that the defect held. A relaxation stops, often at its first step in the second functional, once it is predicted to gain under 4 meV more in the first or 8 meV in the second (16 after its first step), and that gain is counted. One that runs out of steps may have up to 50 meV left. The size correction (after Kumagai and Oba) uses a static permittivity of 16.3. Across a direct gap of only 0.53 eV that permittivity may be too large, and so the correction too small. Of the structures in PBEsol, 16 began from random distortions, at charges of +1, 0, −1 and −2. Where PBEsol left other forms near the best there, the lowest few were relaxed in r²SCAN+rVV10 too. That stage found no clearly lower state that is counted.", "Only the nearest neighbours are listed, so longer bonds may be left out.", "Every value leaves out spin–orbit coupling, which in r²SCAN+rVV10 narrows the host's gap by 0.22 eV (42%). It is strong in the 5d shell of W, so any level or spin that involves that shell is less sure.", "The host was relaxed with its symmetry kept. On a coarser k-mesh that both codes took, VASP's gap with the supercell's PAW files differs from our DFT code's in HSE06 by +0.007 eV (+0.8%), and in DD-RSH-CAM by +0.060 eV (+5.9%). The conduction-band bottom is set by our DFT code's gap, so depths below it from VASP's cells would change by as much against VASP's own.", "DD-RSH-CAM's share of exact exchange comes from the electronic permittivity in r²SCAN, and wasn't made self-consistent. Fitted to the screening in the random-phase approximation on r²SCAN's bands, its inverse range is 1.16 Å⁻¹.", "The search can still miss a lower structure. In 91 settled defects of a random sample, twelve further random starting structures at each charge that they held lowered the least energy at some Fermi level by over 0.1 eV in 11, in r²SCAN's first supercell. The median of those falls was 0.4 eV (17% of the gap), and the largest 1.9 eV. Counting unstable charges too, 27 of 424 states fell by over 0.1 eV. This record's values include no such further random structures.", "To scale any error here, 0.1 eV is 11% of this crystal's gap in HSE06. The tests and other runs of ours that the methods' notes cite mostly used earlier builds of the programs."], "on r²SCAN+rVV10": ["Aligned by the mean electrostatic potential, HSE06's valence-band top lies 0.20 eV below r²SCAN+rVV10's, and its conduction-band bottom 0.18 eV above r²SCAN+rVV10's, whose gap is 0.50 eV with the supercell's settings. Unless it is said below, a deep level stays put while those edges move, so its depth changes by that edge's shift.", "With r²SCAN+rVV10, VASP also relaxed the states that are stable or nearly so in a larger supercell, of 128 atoms whose images lie 17.3 Å apart, and corrected them likewise. That changed their energies by +0.02 eV at +1, +0.18 eV at 0, +0.01 eV at −1 and +0.11 eV at −2. In that cell they and the perfect crystal were last relaxed with four k-points in place of one, which by itself changed their energies by up to 0.09 eV. But at −2 the run with four can't be used, as it didn't finish, moved the far atoms too or brought one of the defect's levels into a band. So the energy there is less sure, and takes that change from the nearest charge that has its own. The results include those changes, while the structures and the relaxation that follows a capture are the first cell's. Any other charge takes the change of the nearest one that was repeated. Counting from the valence-band top, the first cell alone gave (+1/0) at 0.36 eV; (0/−1) at 0.83 eV. A still larger cell might move (+1/0) and (0/−1) by up to as much again, either way.", "At a charge of +1, with two unpaired electrons and 82% of the atoms' spin on one W, it has 4 Sb at 2.67 Å, where Ga had 4 Sb at 2.64 Å. At a charge of 0, with three unpaired electrons and 80% of the atoms' spin on one W, it has 4 Sb at 2.66 Å, where Ga had 4 Sb at 2.64 Å. At a charge of −1, it has 4 Sb at 2.59 to 2.63 Å, where Ga had 4 Sb at 2.64 Å.", "At a charge of 0 the defect can capture a hole from the valence-band top, which frees 0.52 eV. The atoms then move, by 3.7 amu^½ Å in mass-weighted distance, and give 0.14 eV to phonons. By the forces that set off that motion, the phonons' mean energy is 16 meV. Any error in HSE06's gap passes into these energies. This isn't the light of a transition within W's own d or f shells, which wasn't calculated. In our tests of an earlier version of this method in GaN, emission peaks were 0.15 to 0.9 eV too low, or 4 to 26% of its gap. In r²SCAN+rVV10 a larger supercell with four k-points makes the relaxation energy 57% lower. If the defect's level is nearly degenerate, those four can hide a real Jahn–Teller distortion, and that cell's value may itself be too low. Neither cell's value is known to be right. This capture's own is the first cell's, so it and the distance, Huang–Rhys factor, barrier and emission that go with it can't be trusted. The zero-phonon line doesn't depend on it.", "Where W has a partly filled d or f shell, its levels are less sure, since r²SCAN misplaces such a shell. The spin isn't settled, since in the first supercell, with one unpaired electron the charge of 0 lies only about 0.11 eV higher than with three; and with two unpaired electrons the charge of −1 lies only about 0.02 eV higher than with none. At a charge of +3 a state with two unpaired electrons lay lowest in PBEsol, but had some of its charge in a band. So the one that was kept, with no unpaired electrons, may be an excited state, and that charge more stable than it seems.", "No formation energy is given at a charge of +3, where the spin that lay lowest in PBEsol had some of its charge in a band, so that the one that was kept may be an excited state.", "The charge 0 is stable by only 0.07 eV, which is within this method's error, so it may not be stable at all.", "The chemical potentials rest on energies at 0 K in r²SCAN+rVV10, by our DFT code, of the elements, the host and any competing phases, each relaxed within its symmetry and searched for lower magnetic states in small cells. Those phases were picked from lists of known and predicted crystals by earlier calculations and learned potentials' estimates, so one may have been missed. Unmeasured cells that seem to be only the host with a little of the guest weren't counted."], "on HSE06": ["Our DFT code then relaxed the perfect cell and ten of the defect's structures in HSE06, on the same lattice but without dispersion forces. The perfect cell's atoms hardly moved. The valence-band top is the perfect cell's highest level, moved by HSE06's step from its k-point to the true top, and the gap of 0.9 eV is HSE06's by our DFT code.", "At each structure's end our DFT code searched for a lower electronic state, with the net spin free. The atoms were held in that search, so it can miss a state that is lower only once they have moved. At a charge of +3 it found a state 0.13 eV lower, with a net moment of 2.0 μB, which isn't counted, since a carrier is in a band or a wide orbital there, which gains too much by exchange with itself in so small a cell.", "With r²SCAN+rVV10, VASP also relaxed the states that are stable or nearly so in a larger supercell, of 128 atoms whose images lie 17.3 Å apart, and corrected them likewise. That changed their energies by +0.02 eV at +1, +0.18 eV at 0, +0.01 eV at −1 and +0.11 eV at −2. In that cell they and the perfect crystal were last relaxed with four k-points in place of one, which by itself changed their energies by up to 0.09 eV. But at −2 the run with four can't be used, as it didn't finish, moved the far atoms too or brought one of the defect's levels into a band. So the energy there is less sure, and takes that change from the nearest charge that has its own. HSE06 wasn't run in that cell, and its energies at those charges are given the same changes. A still larger cell might move a level by up to as much again, either way. Any other charge takes the change of the nearest one that was repeated.", "As the Fermi level rises through the gap, the defect's charge goes from +1 to 0, then −1. (+1/0) lies 0.42 eV above the valence-band top and 0.46 eV below the conduction-band bottom. (0/−1) lies 0.75 eV above the valence-band top and 0.13 eV below the conduction-band bottom.", "Counting from the valence-band top, the study from r²SCAN+rVV10's energies, in the same gap, has (+1/0) at 0.52 eV; (0/−1) at 0.66 eV.", "At a charge of +1, with two unpaired electrons and 85% of the atoms' spin on one W, it has 4 Sb at 2.66 Å, where Ga had 4 Sb at 2.64 Å. At a charge of 0, with three unpaired electrons and 75% of the atoms' spin on one W, it has 4 Sb at 2.66 Å, where Ga had 4 Sb at 2.64 Å. At a charge of −1, it has 4 Sb at 2.60 Å, where Ga had 4 Sb at 2.64 Å.", "The defect's own relaxation in HSE06 gained 0.06 eV at +3, 0.00 eV at +1, 0.00 eV at 0, 0.00 eV at −1, 0.01 eV at −2 and 0.01 eV at −3.", "At a charge of +1 the defect can capture an electron from the conduction-band bottom, which frees 0.46 eV. The atoms then move, by 4.0 amu^½ Å in mass-weighted distance, and give 0.13 eV to phonons. By the forces that set off that motion, the phonons' mean energy is 15 meV. Any error in HSE06's gap passes into these energies. This isn't the light of a transition within W's own d or f shells, which wasn't calculated. This hybrid's light, as it's calculated here, wasn't checked against measurement. In r²SCAN+rVV10 a larger supercell with four k-points makes the relaxation energy 73% lower. If the defect's level is nearly degenerate, those four can hide a real Jahn–Teller distortion, and that cell's value may itself be too low. Neither cell's value is known to be right. This capture's own is the first cell's, so it and the distance, Huang–Rhys factor, barrier and emission that go with it can't be trusted. The zero-phonon line doesn't depend on it.", "Where W has a partly filled d or f shell, its levels are less sure, since its starting structures and spins come from semilocal functionals, and a hybrid too can misplace such a shell."], "on DD-RSH-CAM": ["Our DFT code then relaxed the perfect cell and ten of the defect's structures in DD-RSH-CAM, on the same lattice but without dispersion forces. The perfect cell's atoms hardly moved. The valence-band top is the perfect cell's highest level, moved by DD-RSH-CAM's step from its k-point to the true top, and the gap of 1.0 eV is DD-RSH-CAM's by our DFT code. DD-RSH-CAM's share of exact exchange falls from 100% at short range to 7% at long range, which is the inverse of the crystal's electronic permittivity, and is half way between at 0.4 Å.", "At each structure's end our DFT code searched for a lower electronic state, with the net spin free. The atoms were held in that search, so it can miss a state that is lower only once they have moved. At a charge of +3 it found a state 0.55 eV lower, with a net moment of 2.0 μB, which isn't counted, since a carrier is in a band or a wide orbital there, which gains too much by exchange with itself in so small a cell.", "With r²SCAN+rVV10, VASP also relaxed the states that are stable or nearly so in a larger supercell, of 128 atoms whose images lie 17.3 Å apart, and corrected them likewise. That changed their energies by +0.02 eV at +1, +0.18 eV at 0, +0.01 eV at −1 and +0.11 eV at −2. In that cell they and the perfect crystal were last relaxed with four k-points in place of one, which by itself changed their energies by up to 0.09 eV. But at −2 the run with four can't be used, as it didn't finish, moved the far atoms too or brought one of the defect's levels into a band. So the energy there is less sure, and takes that change from the nearest charge that has its own. DD-RSH-CAM wasn't run in that cell, and its energies at those charges are given the same changes. A still larger cell might move a level by up to as much again, either way. Any other charge takes the change of the nearest one that was repeated.", "As the Fermi level rises through the gap, the defect's charge goes from +1 to 0, then −1. (+1/0) lies 0.43 eV above the valence-band top and 0.59 eV below the conduction-band bottom. (0/−1) lies 0.77 eV above the valence-band top and 0.24 eV below the conduction-band bottom.", "Counting from the valence-band top, the study from r²SCAN+rVV10's energies, in HSE06's gap of 0.9 eV, has (+1/0) at 0.52 eV; (0/−1) at 0.66 eV. That puts (+1/0) 0.36 eV and (0/−1) 0.22 eV below HSE06's conduction-band bottom.", "At a charge of +1, with two unpaired electrons and 87% of the atoms' spin on one W, it has 4 Sb at 2.65 Å, where Ga had 4 Sb at 2.64 Å. At a charge of 0, with three unpaired electrons and 76% of the atoms' spin on one W, it has 4 Sb at 2.65 Å, where Ga had 4 Sb at 2.64 Å. At a charge of −1, it has 4 Sb at 2.59 Å, where Ga had 4 Sb at 2.64 Å.", "The defect's own relaxation in DD-RSH-CAM gained 0.02 eV at +3, 0.01 eV at +1, 0.01 eV at 0, 0.01 eV at −1, 0.01 eV at −2 and 0.01 eV at −3.", "At a charge of +1 the defect can capture an electron from the conduction-band bottom, which frees 0.59 eV. The atoms then move, by 4.4 amu^½ Å in mass-weighted distance, and give 0.14 eV to phonons. By the forces that set off that motion, the phonons' mean energy is 15 meV. Any error in DD-RSH-CAM's gap passes into these energies. This isn't the light of a transition within W's own d or f shells, which wasn't calculated. This hybrid's light, as it's calculated here, wasn't checked against measurement. In r²SCAN+rVV10 a larger supercell with four k-points makes the relaxation energy 73% lower. If the defect's level is nearly degenerate, those four can hide a real Jahn–Teller distortion, and that cell's value may itself be too low. Neither cell's value is known to be right. This capture's own is the first cell's, so it and the distance, Huang–Rhys factor, barrier and emission that go with it can't be trusted. The zero-phonon line doesn't depend on it.", "Where W has a partly filled d or f shell, its levels are less sure, since its starting structures and spins come from semilocal functionals, and a hybrid too can misplace such a shell."]}, "run_times": ["HSE06 single point, with a search for lower states, in our DFT code, 2 runs (54 atoms): 240 to 526 s each on 8 vCPUs (AMD EPYC).", "HSE06 relaxation, with a search for lower states, in our DFT code, 12 runs (54 atoms): 293 to 2,061 s each on 8 vCPUs (AMD EPYC, Intel Xeon).", "HSE06 band edges of the host in our DFT code (2 atoms): 5 s on 16 vCPUs (Intel Xeon).", "DD-RSH-CAM single point, with a search for lower states, in our DFT code, 2 runs (54 atoms): 286 to 406 s each on 8 vCPUs (AMD EPYC).", "DD-RSH-CAM relaxation, with a search for lower states, in our DFT code, 12 runs (54 atoms): 161 to 4,357 s each on 8 vCPUs (AMD EPYC, Intel Xeon).", "DD-RSH-CAM band edges of the host in our DFT code (2 atoms): 6 s on 16 vCPUs (Intel Xeon).", "HSE06 single point of a reference in our DFT code, 2 runs (1 to 4 atoms): 14 to 31 s each on 8 vCPUs (AMD EPYC).", "r²SCAN+rVV10 single point, with a search for lower states, in our DFT code, 4 runs (54 atoms): 44 to 823 s each on 8 vCPUs (AMD EPYC, Intel Xeon).", "r²SCAN+rVV10 single point of a reference in our DFT code, 2 runs (1 to 4 atoms): 4 to 6 s each on 8 vCPUs (AMD EPYC)."]}